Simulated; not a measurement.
{"formula": "Ba4Pb2Zn4B14O31", "space_group": "P1", "property": "electric field gradients and quadrupole couplings", "method": {"name": "r²SCAN", "program": "dft", "known_error": "In our tests on 74 crystals, 83 quadrupole couplings of various elements lay typically 10% from the measured ones, and within 25% four times in five, though small ones can be far off."}, "notes": ["The gradients are for atoms at rest. Vzz is the tensor's principal value of largest size. A coupling is the size of eQVzz/h, for the isotope's tabulated quadrupole moment Q (Stone, IAEA, INDC(NDS)-0833, 2021). A site's number counts its element's sites in the structure's order.", "Spin–orbit coupling is left out, which can move the gradients at and beside Pb. In our tests it moved some heavy elements' by next to nothing, and Bi's in Bi₂Se₃ by over half.", "We haven't compared a gradient at Pb1 and Pb2 with measurement, so the known error doesn't cover it.", "The remaining notes are on the crystal's structure and ground state.", "The gap in r²SCAN is typically 20 to 30% too narrow, by our tests.", "With spin–orbit coupling a gap in r²SCAN is usually too narrow, so it needn't be nearer the real one than the gap without."], "caution": "Some of these results are doubtful; see the notes after them.", "values": {"sites": {"Ba1": {"Vzz_1e21_V_per_m2": 10.1, "asymmetry": 0.35, "isotope": "137Ba", "quadrupole_coupling_size_MHz": 57.5, "highest_NQR_line_MHz": 29.4}, "Ba2": {"Vzz_1e21_V_per_m2": 8.97, "asymmetry": 0.2, "isotope": "137Ba", "quadrupole_coupling_size_MHz": 51.2, "highest_NQR_line_MHz": 25.8}, "Ba3": {"Vzz_1e21_V_per_m2": 16.8, "asymmetry": 0.32, "isotope": "137Ba", "quadrupole_coupling_size_MHz": 96.0, "highest_NQR_line_MHz": 48.8}, "Ba4": {"Vzz_1e21_V_per_m2": 13.4, "asymmetry": 0.26, "isotope": "137Ba", "quadrupole_coupling_size_MHz": 76.3, "highest_NQR_line_MHz": 38.6}, "Pb1": {"Vzz_1e21_V_per_m2": -34.0, "asymmetry": 0.65}, "Pb2": {"Vzz_1e21_V_per_m2": -39.6, "asymmetry": 0.41}, "Zn1": {"Vzz_1e21_V_per_m2": -3.64, "asymmetry": 0.15, "isotope": "67Zn", "quadrupole_coupling_size_MHz": 10.7, "highest_NQR_line_MHz": 3.2}, "Zn2": {"Vzz_1e21_V_per_m2": 4.26, "asymmetry": 0.92, "isotope": "67Zn", "quadrupole_coupling_size_MHz": 12.6, "highest_NQR_line_MHz": 3.36}, "Zn3": {"Vzz_1e21_V_per_m2": -4.12, "asymmetry": 0.76, "isotope": "67Zn", "quadrupole_coupling_size_MHz": 12.2, "highest_NQR_line_MHz": 3.35}, "Zn4": {"Vzz_1e21_V_per_m2": -4.99, "asymmetry": 0.93, "isotope": "67Zn", "quadrupole_coupling_size_MHz": 14.7, "highest_NQR_line_MHz": 3.94}, "B1": {"Vzz_1e21_V_per_m2": 2.69, "asymmetry": 0.3, "Vzz_axis": "at 89° to its shortest bond (to O)", "isotope": "11B", "quadrupole_coupling_size_MHz": 2.64, "highest_NQR_line_MHz": 1.34}, "B2": {"Vzz_1e21_V_per_m2": 2.52, "asymmetry": 0.44, "Vzz_axis": "at 89° to its shortest bond (to O)", "isotope": "11B", "quadrupole_coupling_size_MHz": 2.47, "highest_NQR_line_MHz": 1.27}, "B3": {"Vzz_1e21_V_per_m2": 2.63, "asymmetry": 0.39, "Vzz_axis": "at 89° to its shortest bond (to O)", "isotope": "11B", "quadrupole_coupling_size_MHz": 2.58, "highest_NQR_line_MHz": 1.32}, "B4": {"Vzz_1e21_V_per_m2": 0.56, "asymmetry": 0.66, "Vzz_axis": "at 87° to its shortest bond (to O)", "isotope": "11B", "quadrupole_coupling_size_MHz": 0.547, "highest_NQR_line_MHz": 0.293}, "B5": {"Vzz_1e21_V_per_m2": 0.67, "asymmetry": 0.87, "Vzz_axis": "at 87° to its shortest bond (to O)", "isotope": "11B", "quadrupole_coupling_size_MHz": 0.662, "highest_NQR_line_MHz": 0.371}, "B6": {"Vzz_1e21_V_per_m2": 2.61, "asymmetry": 0.42, "Vzz_axis": "at 89° to its shortest bond (to O)", "isotope": "11B", "quadrupole_coupling_size_MHz": 2.56, "highest_NQR_line_MHz": 1.32}, "B7": {"Vzz_1e21_V_per_m2": 2.54, "asymmetry": 0.4, "Vzz_axis": "at 90° to its shortest bond (to O)", "isotope": "11B", "quadrupole_coupling_size_MHz": 2.5, "highest_NQR_line_MHz": 1.28}, "B8": {"Vzz_1e21_V_per_m2": 2.55, "asymmetry": 0.4, "Vzz_axis": "at 90° to its shortest bond (to O)", "isotope": "11B", "quadrupole_coupling_size_MHz": 2.5, "highest_NQR_line_MHz": 1.28}, "B9": {"Vzz_1e21_V_per_m2": 2.62, "asymmetry": 0.4, "Vzz_axis": "at 89° to its shortest bond (to O)", "isotope": "11B", "quadrupole_coupling_size_MHz": 2.58, "highest_NQR_line_MHz": 1.32}, "B10": {"Vzz_1e21_V_per_m2": 0.66, "asymmetry": 0.82, "Vzz_axis": "at 87° to its shortest bond (to O)", "isotope": "11B", "quadrupole_coupling_size_MHz": 0.645, "highest_NQR_line_MHz": 0.357}, "B11": {"Vzz_1e21_V_per_m2": 0.53, "asymmetry": 0.72, "Vzz_axis": "at 86° to its shortest bond (to O)", "isotope": "11B", "quadrupole_coupling_size_MHz": 0.519, "highest_NQR_line_MHz": 0.282}, "B12": {"Vzz_1e21_V_per_m2": 2.63, "asymmetry": 0.39, "Vzz_axis": "at 89° to its shortest bond (to O)", "isotope": "11B", "quadrupole_coupling_size_MHz": 2.58, "highest_NQR_line_MHz": 1.32}, "B13": {"Vzz_1e21_V_per_m2": 2.51, "asymmetry": 0.45, "Vzz_axis": "at 89° to its shortest bond (to O)", "isotope": "11B", "quadrupole_coupling_size_MHz": 2.47, "highest_NQR_line_MHz": 1.27}, "B14": {"Vzz_1e21_V_per_m2": 2.67, "asymmetry": 0.21, "Vzz_axis": "at 90° to its shortest bond (to O)", "isotope": "11B", "quadrupole_coupling_size_MHz": 2.62, "highest_NQR_line_MHz": 1.32}, "O1": {"Vzz_1e21_V_per_m2": 4.89, "asymmetry": 0.91, "isotope": "17O", "quadrupole_coupling_size_MHz": 3.03, "highest_NQR_line_MHz": 0.812}, "O2": {"Vzz_1e21_V_per_m2": -7.15, "asymmetry": 0.42, "isotope": "17O", "quadrupole_coupling_size_MHz": 4.43, "highest_NQR_line_MHz": 1.29}, "O3": {"Vzz_1e21_V_per_m2": 8.96, "asymmetry": 0.66, "isotope": "17O", "quadrupole_coupling_size_MHz": 5.55, "highest_NQR_line_MHz": 1.55}, "O4": {"Vzz_1e21_V_per_m2": 7.67, "asymmetry": 0.28, "isotope": "17O", "quadrupole_coupling_size_MHz": 4.75, "highest_NQR_line_MHz": 1.4}, "O5": {"Vzz_1e21_V_per_m2": -5.46, "asymmetry": 0.9, "isotope": "17O", "quadrupole_coupling_size_MHz": 3.38, "highest_NQR_line_MHz": 0.908}, "O6": {"Vzz_1e21_V_per_m2": 8.22, "asymmetry": 0.45, "isotope": "17O", "quadrupole_coupling_size_MHz": 5.09, "highest_NQR_line_MHz": 1.47}, "O7": {"Vzz_1e21_V_per_m2": 4.96, "asymmetry": 0.69, "isotope": "17O", "quadrupole_coupling_size_MHz": 3.07, "highest_NQR_line_MHz": 0.855}, "O8": {"Vzz_1e21_V_per_m2": 7.46, "asymmetry": 0.34, "isotope": "17O", "quadrupole_coupling_size_MHz": 4.62, "highest_NQR_line_MHz": 1.36}, "O9": {"Vzz_1e21_V_per_m2": -6.83, "asymmetry": 0.55, "isotope": "17O", "quadrupole_coupling_size_MHz": 4.23, "highest_NQR_line_MHz": 1.21}, "O10": {"Vzz_1e21_V_per_m2": 5.58, "asymmetry": 0.7, "isotope": "17O", "quadrupole_coupling_size_MHz": 3.45, "highest_NQR_line_MHz": 0.96}, "O11": {"Vzz_1e21_V_per_m2": 8.67, "asymmetry": 0.52, "isotope": "17O", "quadrupole_coupling_size_MHz": 5.37, "highest_NQR_line_MHz": 1.54}, "O12": {"Vzz_1e21_V_per_m2": -6.31, "asymmetry": 0.95, "isotope": "17O", "quadrupole_coupling_size_MHz": 3.91, "highest_NQR_line_MHz": 1.04}, "O13": {"Vzz_1e21_V_per_m2": 7.69, "asymmetry": 0.46, "isotope": "17O", "quadrupole_coupling_size_MHz": 4.76, "highest_NQR_line_MHz": 1.37}, "O14": {"Vzz_1e21_V_per_m2": 7.36, "asymmetry": 0.38, "isotope": "17O", "quadrupole_coupling_size_MHz": 4.56, "highest_NQR_line_MHz": 1.33}, "O15": {"Vzz_1e21_V_per_m2": 8.17, "asymmetry": 0.05, "isotope": "17O", "quadrupole_coupling_size_MHz": 5.06, "highest_NQR_line_MHz": 1.52}, "O16": {"Vzz_1e21_V_per_m2": 8.15, "asymmetry": 0.07, "isotope": "17O", "quadrupole_coupling_size_MHz": 5.05, "highest_NQR_line_MHz": 1.51}, "O17": {"Vzz_1e21_V_per_m2": 7.43, "asymmetry": 0.41, "isotope": "17O", "quadrupole_coupling_size_MHz": 4.6, "highest_NQR_line_MHz": 1.34}, "O18": {"Vzz_1e21_V_per_m2": 7.67, "asymmetry": 0.42, "isotope": "17O", "quadrupole_coupling_size_MHz": 4.75, "highest_NQR_line_MHz": 1.38}, "O19": {"Vzz_1e21_V_per_m2": -6.38, "asymmetry": 0.91, "isotope": "17O", "quadrupole_coupling_size_MHz": 3.95, "highest_NQR_line_MHz": 1.06}, "O20": {"Vzz_1e21_V_per_m2": 8.69, "asymmetry": 0.53, "isotope": "17O", "quadrupole_coupling_size_MHz": 5.38, "highest_NQR_line_MHz": 1.54}, "O21": {"Vzz_1e21_V_per_m2": 5.53, "asymmetry": 0.7, "isotope": "17O", "quadrupole_coupling_size_MHz": 3.42, "highest_NQR_line_MHz": 0.952}, "O22": {"Vzz_1e21_V_per_m2": -6.07, "asymmetry": 0.86, "isotope": "17O", "quadrupole_coupling_size_MHz": 3.76, "highest_NQR_line_MHz": 1.02}, "O23": {"Vzz_1e21_V_per_m2": 7.39, "asymmetry": 0.36, "isotope": "17O", "quadrupole_coupling_size_MHz": 4.57, "highest_NQR_line_MHz": 1.34}, "O24": {"Vzz_1e21_V_per_m2": -6.5, "asymmetry": 0.66, "isotope": "17O", "quadrupole_coupling_size_MHz": 4.03, "highest_NQR_line_MHz": 1.13}, "O25": {"Vzz_1e21_V_per_m2": 8.05, "asymmetry": 0.45, "isotope": "17O", "quadrupole_coupling_size_MHz": 4.98, "highest_NQR_line_MHz": 1.44}, "O26": {"Vzz_1e21_V_per_m2": -5.37, "asymmetry": 0.85, "isotope": "17O", "quadrupole_coupling_size_MHz": 3.32, "highest_NQR_line_MHz": 0.902}, "O27": {"Vzz_1e21_V_per_m2": 7.77, "asymmetry": 0.24, "isotope": "17O", "quadrupole_coupling_size_MHz": 4.81, "highest_NQR_line_MHz": 1.43}, "O28": {"Vzz_1e21_V_per_m2": 4.97, "asymmetry": 0.99, "isotope": "17O", "quadrupole_coupling_size_MHz": 3.07, "highest_NQR_line_MHz": 0.814}, "O29": {"Vzz_1e21_V_per_m2": -7.0, "asymmetry": 0.5, "isotope": "17O", "quadrupole_coupling_size_MHz": 4.33, "highest_NQR_line_MHz": 1.25}, "O30": {"Vzz_1e21_V_per_m2": -9.91, "asymmetry": 0.13, "isotope": "17O", "quadrupole_coupling_size_MHz": 6.13, "highest_NQR_line_MHz": 1.83}, "O31": {"Vzz_1e21_V_per_m2": 3.79, "asymmetry": 0.91, "isotope": "17O", "quadrupole_coupling_size_MHz": 2.34, "highest_NQR_line_MHz": 0.629}}}, "structure": {"cell": {"a": 7.021, "b": 7.063, "c": 16.114, "alpha": 79.03, "beta": 82.62, "gamma": 60.36}, "sites": [["Ba", "1a", 0, 0, 0], ["Ba", "1a", 0.0173, 0.5665, 0.2492], ["Ba", "1a", 0.2805, 0.4159, 0.837], ["Ba", "1a", 0.7466, 0.1512, 0.3991], ["Pb", "1a", 0.431, 0.0267, 0.616], ["Pb", "1a", 0.6815, 0.4341, 0.6222], ["Zn", "1a", 0.067, 0.4772, 0.4699], ["Zn", "1a", 0.3509, 0.2845, 0.0743], ["Zn", "1a", 0.6619, 0.2845, 0.1733], ["Zn", "1a", 0.9578, 0.0899, 0.7819], ["B", "1a", 0.1161, 0.5362, 0.6315], ["B", "1a", 0.1263, 0.9665, 0.2141], ["B", "1a", 0.2413, 0.7678, 0.4169], ["B", "1a", 0.3597, 0.044, 0.4248], ["B", "1a", 0.3768, 0.0835, 0.2616], ["B", "1a", 0.3916, 0.919, 0.8274], ["B", "1a", 0.5024, 0.8721, 0.0155], ["B", "1a", 0.5124, 0.6952, 0.2337], ["B", "1a", 0.6298, 0.6465, 0.4238], ["B", "1a", 0.6397, 0.4833, 0.9874], ["B", "1a", 0.6606, 0.5243, 0.8238], ["B", "1a", 0.7813, 0.7981, 0.8325], ["B", "1a", 0.8879, 0.6009, 0.0366], ["B", "1a", 0.9412, 0.9554, 0.6248], ["O", "1a", 0.078, 0.5652, 0.0642], ["O", "1a", 0.083, 0.7273, 0.3994], ["O", "1a", 0.0883, 0.7348, 0.6492], ["O", "1a", 0.1536, 0.1107, 0.2495], ["O", "1a", 0.1866, 0.0852, 0.8373], ["O", "1a", 0.1923, 0.9701, 0.4342], ["O", "1a", 0.3037, 0.3544, 0.6618], ["O", "1a", 0.3059, 0.7565, 0.2063], ["O", "1a", 0.3247, 0.1905, 0.4848], ["O", "1a", 0.336, 0.0792, 0.0166], ["O", "1a", 0.3683, 0.1588, 0.3408], ["O", "1a", 0.4099, 0.2319, 0.1947], ["O", "1a", 0.4397, 0.722, 0.8066], ["O", "1a", 0.4595, 0.6004, 0.4173], ["O", "1a", 0.4691, 0.7183, 0.9884], ["O", "1a", 0.5469, 0.8482, 0.2607], ["O", "1a", 0.5629, 0.9653, 0.8328], ["O", "1a", 0.5809, 0.8458, 0.4429], ["O", "1a", 0.6044, 0.3346, 0.0537], ["O", "1a", 0.6515, 0.4082, 0.9078], ["O", "1a", 0.6773, 0.4866, 0.2336], ["O", "1a", 0.6986, 0.3779, 0.764], ["O", "1a", 0.7087, 0.8124, 0.0424], ["O", "1a", 0.7624, 0.0444, 0.5769], ["O", "1a", 0.8293, 0.5965, 0.8153], ["O", "1a", 0.8351, 0.4784, 0.4157], ["O", "1a", 0.8615, 0.4554, 0.0018], ["O", "1a", 0.9338, 0.0024, 0.189], ["O", "1a", 0.9411, 0.8382, 0.8487], ["O", "1a", 0.967, 0.5333, 0.5862], ["O", "1a", 0.9858, 0.0977, 0.657]], "relaxed_in": "r²SCAN", "starting_structure": "a calculated one from the Materials Project"}, "ground_state": {"method": "r²SCAN", "program": "dft", "energy_above_hull_meV_per_atom": 0, "magnetic_order": "none"}, "notes_on_the_results": {"notes": ["By Löwdin's projections, B1's p orbital along the axis of Vzz holds 0.53 electrons, and the two across it 0.63 each on average; B14's p orbital along the axis of Vzz holds 0.53 electrons, and the two across it 0.63 each on average; B3's p orbital along the axis of Vzz holds 0.53 electrons, and the two across it 0.63 each on average. These counts move charge from anions to cations, so they compare only between sites with like neighbours, and to about 0.03 electron. In our tests an imbalance of under 0.2 electron followed the gradient poorly.", "Where the asymmetry is near 1, Vzz's sign and axis say little.", "The remaining notes are on the crystal's structure and ground state.", "The ground state's band edges weren't searched for again with spin–orbit coupling, so its gap with that may be too wide."]}, "run_times": {"this_property": ["r²SCAN single point with electric field gradients (55 atoms, 72 k-points): 70 s on 16 vCPUs (AMD EPYC).", "r²SCAN single point (55 atoms, 72 k-points): 1.8 min on 16 vCPUs (AMD EPYC).", "Together these used 47 vCPU-minutes."]}}